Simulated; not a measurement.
{"formula": "Mn2BrF3", "space_group": "P-3m1", "property": "relaxed structure and formation energy", "method": {"name": "r²SCAN+U+rVV10 (U = 1.7 eV on Mn)", "program": "dft", "known_error": "On oxides and halides with a U in our tests, it missed measured formation enthalpies by 0.03 eV per atom and volumes by 2% on average; but in 131 F-rich crystals, r²SCAN+rVV10, mostly without a U, made every volume smaller than the measured one, by 6% on average. Its competing phases and elements may have used any of our builds. Put on one zero, their energies agreed within 0.13 meV per atom in nine of ten, but about one magnetic run in fifty ended in another state."}, "notes": ["A learned potential took the relaxation's first steps, and DFT finished it. No distortion of lower symmetry was looked for, except any that an order of spins or orbitals brings, so the crystal may be unstable against one.", "The hull is built from a list of measured and predicted phases of these elements, in the same method. Most of those were relaxed by a learned potential and then loosely by DFT, which in a few left the potential's cell as it was.", "The energies of the metals with a U, and of O₂, F₂ and Cl₂, each have a shift that is fitted to measured formation enthalpies.", "In our tests on fluorides of Cr and Co, the method favoured the metal's higher valence by about 0.2 eV per metal atom, which bears on the energy above the hull.", "A label such as Mn1 counts that element's sites, in the structure's order.", "The formation energy is relative to Mn's fitted energy, solid Br₂ and F₂'s fitted energy.", "Our list of phases has no other structure of this formula, so none was compared.", "In our tests on five chlorides and bromides, the gap in r²SCAN with a U was up to 1.5 eV too narrow. We have tested no fluoride, whose gap may be several eV too narrow.", "r²SCAN+U+rVV10 can choose the wrong magnetic order, or give one to a crystal that really has none."], "caution": "Some of these results are doubtful; see the notes after them.", "structure": {"cell": {"a": 6.771, "c": 5.404}, "sites": [["Mn", "1a", 0, 0, 0], ["Mn", "3e", 0.5, 0, 0], ["Br", "2d", "1/3", "2/3", 0.3348], ["F", "6i", 0.169, 0.831, 0.8392]], "relaxed_in": "r²SCAN+U+rVV10 (U = 1.7 eV on Mn)", "before_relaxation": {"source": "a calculated one from the Alexandria database", "space_group": "P-3m1", "cell": {"a": 6.883, "c": 5.907}, "sites": [["Mn", "1a", 0, 0, 0], ["Mn", "3e", 0.5, 0, 0], ["Br", "2d", "1/3", "2/3", 0.3079], ["F", "6i", 0.1694, 0.8306, 0.8506]]}}, "values": {"formation_energy_eV_per_atom": -2.431, "energy_above_hull_meV_per_atom": 92, "band_gap_eV": 3.29, "gap_is_direct": false, "least_direct_gap_eV": 3.36, "density_g_per_cm3": 3.82, "volume_Å3_per_atom": 17.88, "magnetic_order": "ferromagnetic", "kind_of_order_is_decided_in_this_method": false, "net_moment_μB_per_formula_unit": 10.0, "dimensions_of_bonding": 2, "is_polar": false, "nearest_neighbours_Å": {"Mn–F": 2.13, "Mn–Br": 2.66}, "neighbours": {"Mn1": "6 F at 2.16 Å", "Mn2": "4 F at 2.13 Å and 2 Br at 2.66 Å [MnF₄Br₂ octahedron, angles 77 to 103°]", "Br": "3 Mn at 2.66 Å", "F": "3 Mn (2 at 2.13 and 1 at 2.16 Å)"}, "shortest_distances_of_other_pairs_Å": {"Mn–Mn": 3.39}, "lowest_mixture_of_other_formulas": [{"formula": "MnF2", "space_group": "Pbcn", "share_of_atoms": 0.75, "formation_energy_eV_per_atom": -2.944, "structure_is_from": "the Materials Project"}, {"formula": "MnBr2", "space_group": "P-3m1", "share_of_atoms": 0.25, "formation_energy_eV_per_atom": -1.259, "structure_is_from": "the Materials Project"}], "energy_above_that_mixture_meV_per_atom": 92}, "notes_on_the_results": {"notes": ["Another state ties with parallel spins, which are shown by convention.", "Through its 6 F, Mn1 shares edges with 6 Mn. Through its 2 Br and 4 F, Mn2 shares edges with 6 Mn.", "The strongest bonds, judged by their lengths, form layers, and the shortest contact between those is Br–F at 3.34 Å.", "The MnF₂ in the mixture lies 3 meV per atom below its usual form, which is in space group P4_2/mnm (COD 9007535).", "The magnetic order is undecided, since the lowest states are too close to rank with confidence.", "The gap depends on the order: in r²SCAN+U+rVV10 and on the same k-points, another state, with opposed spins and no net moment, has a gap that is 0.35 eV wider.", "Occupations of the d shells' natural orbitals, out of 1 for each spin, with U = 1.7 eV on Mn: Mn1, majority 1.00 × 4, 0.99 and minority 0.06 × 2, 0.02 × 3; Mn2, majority 1.00 × 4, 0.99 and minority 0.09, 0.07, 0.03, 0.02 × 2.", "The band gap is indirect, from A to Γ. Both edges of the gap belong to the majority spin. The least direct gap within one spin lies at Γ."]}, "run_times": {"relaxation_and_ground_state": ["The learned potential PET-OMat, first guess at the structure, which DFT may not use (12 atoms): 7 s on 4 vCPUs (AMD EPYC).", "r²SCAN+U+rVV10 single point, 10 runs (spin-polarised): from 9 s (12 atoms, 36 k-points, light settings) to 24 s (24 atoms, 18 k-points, light settings) on 4 vCPUs (Intel Xeon), summing to 2.5 min.", "r²SCAN+U+rVV10 single point, 8 runs (spin-polarised, light settings): from 7 s (12 atoms, 5×5×5 k-mesh) to 12 s (24 atoms, 24 k-points) on 16 vCPUs (Intel Xeon), summing to 73 s.", "r²SCAN+U+rVV10 relaxation, 8 runs (spin-polarised): from 5 s (12 atoms, 60 k-points, 2 steps) to 31 s (12 atoms, 288 k-points, 4 steps) on 16 vCPUs, summing to 2.0 min.", "r²SCAN+U+rVV10 single point with band energies, 2 runs (12 atoms, 288 k-points, spin-polarised): 12 s (bands at 49 k-points) and 12 s (bands at 13 k-points) on 16 vCPUs (Intel Xeon).", "Together these used 69 vCPU-minutes."]}}